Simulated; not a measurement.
{"formula": "FeNi7Rh2", "space_group": "P-1", "property": "plasma frequency and Fermi velocity", "method": {"name": "r²SCAN", "program": "The DFT code and BoltzTraP2 26.3.1", "known_error": "In our tests on 28 metals, its plasma frequencies missed the measured ones by 13% in the median and were mostly too high, most of all in the magnets Fe and FeSn, at 1.7 and 2.6 times the measured."}, "notes": ["BoltzTraP2 interpolated the bands from 8104 irreducible k-points. The sums over the Fermi surface are at 300 K, without spin–orbit coupling. The plasma frequency is Drude's, unscreened. All electrons are taken to have one mean free path λ, which isn't calculated. Correlations that make electrons heavier are left out.", "These are the figures of the magnetic order that is given, and can change much with that order.", "The remaining notes are on the crystal's structure and ground state.", "r²SCAN puts the magnetic metals Cr, Fe and Co too low in energy beside many of their compounds, so one that has been made can seem unstable, most of all where that element is among its competing phases.", "r²SCAN can give a metal moments that are too large, or that the real one lacks, and can choose the wrong order."], "caution": "The crystal's structure or ground state is in some doubt; see the notes after the results.", "structure": {"cell": {"a": 4.38, "b": 4.382, "c": 6.687, "alpha": 102.56, "beta": 108.71, "gamma": 99.9}, "sites": [["Fe", "1a", 0, 0, 0], ["Ni", "1g", 0, 0.5, 0.5], ["Ni", "2i", 0.1982, 0.5958, 0.1979], ["Ni", "2i", 0.3966, 0.6971, 0.8973], ["Ni", "2i", 0.4064, 0.2095, 0.3995], ["Rh", "2i", 0.2064, 0.1028, 0.7044]], "relaxed_in": "r²SCAN", "starting_structure": "a calculated one from the Alexandria database"}, "values": {"plasma_frequency_eV": 4.45, "rms_fermi_velocity_1e5_m_per_s": 3.1, "resistivity_times_mean_free_path_1e-16_ohm_m2": 10.3, "lowest_plasma_frequency_eV": 4.13, "highest_plasma_frequency_eV": 4.93, "resistivity_times_mean_free_path_along_best_axis_1e-16_ohm_m2": 9.46, "resistivity_times_mean_free_path_along_worst_axis_1e-16_ohm_m2": 11.7, "spin_polarisation_of_current_percent": 43}, "ground_state": {"method": "r²SCAN", "program": "dft", "energy_above_hull_meV_per_atom": 16, "magnetic_order": "ferromagnetic"}, "notes_on_the_results": {"notes": ["The plasma frequency is 4.93 eV at 6° from b, 4.25 at 19° from [10−1] and 4.13 at 18° from [111], with a root mean square of 4.45.", "The resistivity times λ is 9.46 × 10⁻¹⁶ Ω m² at 22° from b, 9.90 at 15° from [111] and 11.7 at 12° from a, with a harmonic mean of 10.3.", "The mean plasma frequency is 3.77 eV for the majority spin and 2.37 eV for the minority spin, which add in squares. In these sums the two spins have 0.15 and 0.76 states per eV and atom, with root-mean-square velocities of 6.54 and 1.80 × 10⁵ m/s. With one relaxation time, the current's spin polarisation is 43%, in favour of the majority spin.", "The remaining notes are on the crystal's structure and ground state.", "The ground state leaves out spin–orbit coupling, which is strong on Rh, and can change or remove the moments, and with them the order and any gap."]}, "run_times": {"this_property": ["r²SCAN single point with band energies, 37 runs (10 atoms, 847 k-points, spin-polarised): from 32 s (bands at 368 k-points) to 2.9 min (bands at 337 k-points) on 16 vCPUs, summing to 42 min.", "BoltzTraP2, band interpolation and Boltzmann transport, 3 runs (10 atoms, 19 bands): from 19 s (338 irreducible k-points) to 58 s (2,692 irreducible k-points) on 4 vCPUs (AMD EPYC), summing to 1.7 min.", "BoltzTraP2, band interpolation and Boltzmann transport (10 atoms, 19 bands, 8,104 irreducible k-points): 4.2 min on 32 vCPUs (AMD EPYC).", "Together these used 13 vCPU-hours."]}}